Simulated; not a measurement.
{"formula": "Mg3Nb2O8", "space_group": "Cmce", "property": "point defect", "of": {"defect": "Mg vacancy", "site": ["Mg", "8e", 0.25, 0.1305, 0.25]}, "method": {"name": "r²SCAN supercell at one k-point, searched from several starting structures in PBEsol, corrected for its size, and set against HSE06's band edges", "program": "VASP 6.6.1, with our DFT code for the band edges and the permittivity, and pydefect 0.10.1 for the correction", "known_error": "This sort of defect wasn't checked systematically, but donors' levels deeper than 0.1 eV were 0.4 eV from measured ones on average, and anion vacancies' 0.6 eV, and localised holes were up to 0.8 eV too deep; formation energies were 0.5 eV off for Schottky and Frenkel pairs, nearly all in halides, and a like calculation of neutral oxygen vacancies was 0.8 eV off."}, "notes": ["At a charge of 0 or above, the vacancy's holes can bond the anions around it in many ways. So further starting structures brought those anions together, or moved one towards the empty site. The most promising new structures, if any, were also relaxed in r²SCAN, and count where it finds them clearly lower. A still lower one isn't ruled out.", "Only the nearest neighbours are listed, so longer bonds may be left out. In such a compound of Nb, HSE06's gap may be too wide as well as too narrow, and the levels' depths err with it. The edges' error also passes into the formation energies of charged states, and of those with a shallow or localised carrier.", "The remaining notes are on the crystal's structure and ground state.", "In a wide-gap oxide of Ti, V, Nb, Ta, Mo or W, the gap in r²SCAN is typically 0 to 15% below the measured edge of absorption, by our tests."], "caution": "Some of these results are doubtful; see the notes after them.", "structure": {"cell": {"a": 6.124, "b": 11.861, "c": 8.574}, "sites": [["Mg", "4a", 0, 0, 0], ["Mg", "8e", 0.25, 0.1305, 0.25], ["Nb", "8f", 0, 0.1246, 0.6176], ["O", "8f", 0, 0.0012, 0.2423], ["O", "8f", 0, 0.2434, 0.2322], ["O", "16g", 0.2418, 0.1162, 0.4917]], "relaxed_in": "r²SCAN", "starting_structure": "a guess, made by putting other elements into another crystal's structure, and relaxing or resizing it with learned potentials"}, "values": {"host_band_gap_eV": 6.11, "stable_charges": null, "transition_levels": [{"charges": "+3/+2", "above_valence_band_eV": null, "below_conduction_band_eV": null}, {"charges": "+2/+1", "above_valence_band_eV": null, "below_conduction_band_eV": null}, {"charges": "+1/0", "above_valence_band_eV": null, "below_conduction_band_eV": null}, {"charges": "0/-1", "above_valence_band_eV": null, "below_conduction_band_eV": null}, {"charges": "-1/-2", "above_valence_band_eV": 1.68, "below_conduction_band_eV": 4.44, "kind": "hole localised at the defect"}], "formation_energy_with_fermi_level_at_valence_band_top_eV": {"+3": 2.04, "+2": null, "+1": 3.07, "0": null, "-1": 6.14, "-2": 7.82}, "formation_energy_with_fermi_level_in_mid_gap_eV": 1.7, "growth_for_these_energies": {"favours_the_defect": "most", "chemical_potentials_from_elements_at_0_K_eV": {"Mg": -4.93}, "in_equilibrium_with": ["the phases into which the crystal would decompose, in its place", "O₂ gas at 1000 K and 1 bar", "solid Mg₄Nb₂O₉ from the Materials Project", "solid MgNb₂O₆ from the Materials Project"]}, "opposite_growth": {"chemical_potentials_from_elements_at_0_K_eV": {"Mg": -2.19}, "in_equilibrium_with": ["the phases into which the crystal would decompose, in its place", "solid Mg₄Nb₂O₉ from the Materials Project", "solid MgNb₂O₆ from the Materials Project", "solid MgNb₂O₄ from our own calculations"], "adds_to_formation_energy_eV": 2.74}, "unpaired_electrons": {"+3": 1, "+2": 0, "+1": 1, "0": 0, "-1": 1, "-2": 0}}, "ground_state": {"method": "r²SCAN", "program": "our DFT code", "energy_above_hull_meV_per_atom": 46, "magnetic_order": "none"}, "notes_on_the_results": {"notes": ["Charges from +4 to −2 were calculated, in a supercell of 78 atoms whose images lie 10.5 Å apart. There, at one mean-value k-point, away from Γ, VASP relaxed 59 defect structures with PBEsol, and then, with r²SCAN, the best at each charge that the defect held. A relaxation stops, often at its first step in the second functional, once it is predicted to gain under 4 meV more in the first or 8 meV in the second, and that gain is counted. One that runs out of steps may have up to 50 meV left. The size correction (after Kumagai and Oba) uses a static permittivity of 8.1 to 9.1 by axis. Of two sites it is on the one that is lowest at a charge of −2, by 0.04 eV in PBEsol. Its other charges were started only there, and on another site its levels may differ.", "Aligned by the mean electrostatic potential, HSE06's valence-band top lies 0.75 eV below r²SCAN's, and its conduction-band bottom 0.39 eV above r²SCAN's, whose gap is 4.97 eV with the supercell's settings. Unless it is said below, a deep level stays put while those edges move, so its depth changes by that edge's shift.", "At the level (−1/−2) the hole is localised on a pair of O that were 2.77 Å apart. Its energy is taken from the orbital that it empties, in the distorted cell with that orbital filled, since r²SCAN would spread it out, and moves with the valence-band top from r²SCAN to HSE06.", "At a charge of −2, its 6 nearest O (at first 2.04 to 2.17 Å away) move about 0.2 Å outwards. At a charge of +1, with one unpaired electron and 84% of the atoms' spin on two O, one O atom nearby moves 2.8 Å towards the site, and then has 1 Nb at 1.81 Å and 1 Mg at 2.07 Å, while one other O atom moves 2.2 Å, and two O have formed a bond of 1.38 Å. At a charge of +3, with one unpaired electron and 65% of the atoms' spin on two O, one O atom nearby moves 2.9 Å towards the site, and then has 1 Nb at 1.90 Å, 1 Mg at 2.09 Å and 1 O at 2.31 Å, while one other O atom moves 2.1 Å towards the site, and 3 atoms have between them formed 2 O–O bonds of 1.43 Å. At a charge of −1 the defect has the localised hole. It is shared by two O, which close from 2.77 to 2.38 Å and hold 53% and 26% of its orbital.", "At a charge of +2 it or the atoms near it can rearrange, but the best such structure that was found misses being stable by 0.51 eV where it comes nearest: one O atom nearby moves 2.7 Å towards the site, and then has 1 Nb at 1.81 Å and 1 Mg at 2.07 Å, while one other O atom moves 2.0 Å towards the site, and two O have formed a bond of 1.39 Å.", "These energies put the crystal 46 meV per atom above its competing phases of other formulas, so it is taken as level with them, which narrows the chemical potentials' range or fixes them.", "The following capture's numbers are only for information, and aren't settled, since the energy of one of its two charges isn't. At a charge of +1 the defect can capture an electron from the conduction-band bottom, which frees 4.21 eV. The atoms then move, by 1.8 amu^½ Å in mass-weighted distance, and give 1.24 eV to phonons, so the emission peaks at 2.97 eV. Of that relaxation, 0.42 eV is the correction for the cell's size, mostly for the ions' polarisation beyond it. The motion and its forces are only those within the cell. By the forces that set off that motion, the phonons' mean energy is 78 meV, and so the Huang–Rhys factor is 16. That makes the band 0.73 eV wide at half its height in the cold, and 0.77 eV at 300 K. The two states' parabolas cross 1.8 eV up, which is the classical barrier to capture without light. Any error in HSE06's gap passes into these energies. This capture is at the level (+1/0), 1.90 eV above the valence-band top and 4.21 eV below the conduction-band bottom. That isn't among the levels above, since the state at a charge of 0 misses being stable by 0.37 eV where it comes nearest. In that state, one O atom nearby moves 2.8 Å towards the site, and then has 1 Nb at 1.80 Å and 1 Mg at 2.06 Å, while one other O atom moves 2.2 Å, and two O have formed a bond of 1.50 Å.", "Where this defect's charge is +3, +2 or +1, an atom has left its site, or a carrier lies some way off, so the defect has no clear centre. The size correction's point charge is then put at whichever of several places, among the defect's parts, makes the correction largest. One point charge describes so extended a defect only roughly, so those energies and their levels are less sure.", "The closed shell at a charge of +2 came out unstable beside a stable open one, from whose structure it wasn't started. So a lower form or spin of it may have been missed, and its energy and levels aren't settled. The closed shell at a charge of 0 came out unstable beside a stable open one, from whose structure it wasn't started. So a lower form or spin of it may have been missed, and its energy and levels aren't settled. By this method a hole also traps itself in the perfect crystal, by 0.57 eV, so no more than the rest of its depth binds it to the defect.", "These numbers aren't settled, and are only for information. The charges that came out stable are +3, +1, −1 and −2. With the Fermi level at the valence-band top, the formation energy came out at 3.07 eV at a charge of +2 and 4.97 eV at 0. Counted from the valence-band top, the runs put the level (+3/+1) at 0.52 eV and the level (+1/−1) at 1.53 eV.", "O₂ is taken as no richer than at 1000 K and 1 bar, and all else is at 0 K. With the Fermi level less than 2.20 eV below the conduction-band bottom its energy is below zero, so it would form until it had pushed the Fermi level back."]}, "run_times": {"this_property": ["Our DFT code, r²SCAN single point (26 atoms, 45 k-points): 11 s on 4 vCPUs (Intel Xeon).", "Our DFT code, HSE06 single point with band energies (26 atoms, 3×3×3 k-mesh, bands at 4 k-points): 2.0 min on 16 vCPUs (Intel Xeon).", "Our DFT code, r²SCAN single point with band energies (26 atoms, 90 k-points, bands at 4 k-points): 23 s on 4 vCPUs (Intel Xeon).", "Our DFT code, r²SCAN DFPT Γ-point phonons, permittivity and Born charges with their ground state (26 atoms, 45 k-points, further k-points of its own for the field's response): 55 s on 16 vCPUs (AMD EPYC).", "pydefect, finite-size charge corrections, 63 runs: 1 to 5 s each on 4 vCPUs, summing to 2.7 min.", "Its runs, timed or not, include those on the perfect crystal, and any on an element, but not those behind its hull of competing phases."]}}